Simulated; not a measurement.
{"formula": "Ni2VTe2Se", "space_group": "P2_1/m", "property": "one free layer's structure and bands, and the energy to peel it off the crystal", "method": {"name": "r²SCAN+rVV10", "program": "dft", "known_error": "Layers with moments or a Hubbard U are all but untested against measurement, and in our tests of r²SCAN+rVV10 on others its exfoliation energies lay within the wide scatter of measurements for three crystals and 35% under the one measurement for a fourth, and of gapless layers only graphene has been compared, whose work function it put 0.3 eV too low."}, "notes": ["The layer's values leave out spin–orbit coupling.", "The free layer keeps the order of spins that it has within the crystal, and no other was tried.", "r²SCAN can give a metal moments that the real one lacks, so the layer's may be false, and so may the bands that it has with them.", "The shortest contact between the crystal's layers is Te–Te.", "The layer was relaxed with about 14 Å of vacuum between its images, keeping its symmetry, and wasn't tested for distortions or unstable vibrations. Its cell is converged to about 0.3% by its stress, with any steps made between relaxations in fixed cells.", "The space group and the ground state are the bulk crystal's, as are the sizes of the errors in the later notes, though their warnings about the method hold for the layer too.", "The remaining notes are on the crystal's structure and ground state.", "Without a U, r²SCAN+rVV10 can turn an insulating sulfide or selenide with moments into a metal, as r²SCAN did GaV₄S₈ in our tests, though most such metals had no gap in HSE06 either.", "r²SCAN+rVV10 can give a metal moments that are too large, or that the real one lacks, and can choose the wrong order."], "caution": "Some of these results are doubtful; see the notes after them.", "structure": {"free_layer": {"layer_group_in_its_standard_setting": "p2_1/m11", "cell": {"a": 3.604, "b": 20.739, "gamma": 90.0}, "columns": ["element", "x", "y", "height_Å", "moment_within_its_sphere_μB"], "atoms": [["Ni", 0.75, 0.4829, -0.71, 0.02], ["Ni", 0.75, 0.9829, -0.71, -0.02], ["Ni", 0.25, 0.2061, -0.013, -0.4], ["Ni", 0.25, 0.7061, -0.013, 0.4], ["Ni", 0.75, 0.2939, 0.013, -0.4], ["Ni", 0.75, 0.7939, 0.013, 0.4], ["Ni", 0.25, 0.0171, 0.71, 0.02], ["Ni", 0.25, 0.5171, 0.71, -0.02], ["V", 0.75, 0.1018, -0.113, 1.2], ["V", 0.75, 0.6018, -0.113, -1.2], ["V", 0.25, 0.3982, 0.113, 1.2], ["V", 0.25, 0.8982, 0.113, -1.2], ["Te", 0.25, 0.04, -1.942, -0.02], ["Te", 0.25, 0.54, -1.942, 0.02], ["Te", 0.75, 0.2031, -1.72, -0.05], ["Te", 0.75, 0.7031, -1.72, 0.05], ["Te", 0.25, 0.2969, 1.72, -0.05], ["Te", 0.25, 0.7969, 1.72, 0.05], ["Te", 0.75, 0.46, 1.942, -0.02], ["Te", 0.75, 0.96, 1.942, 0.02], ["Se", 0.75, 0.3767, -1.552, -0.07], ["Se", 0.75, 0.8768, -1.552, 0.07], ["Se", 0.25, 0.1232, 1.552, -0.07], ["Se", 0.25, 0.6232, 1.552, 0.07]], "relaxed_in": "r²SCAN+rVV10"}, "bulk_crystal": {"cell": {"a": 7.339, "b": 3.648, "c": 10.133, "beta": 109.42}, "sites": [["Ni", "2e", 0.0428, 0.25, 0.4359], ["Ni", "2e", 0.5877, 0.25, 0.089], ["V", "2e", 0.2127, 0.25, 0.7025], ["Te", "2e", 0.5889, 0.25, 0.8382], ["Te", "2e", 0.7163, 0.25, 0.493], ["Se", "2e", 0.923, 0.25, 0.1896]], "relaxed_in": "r²SCAN+rVV10", "starting_structure": "a calculated one from the Open Quantum Materials Database"}}, "values": {"exfoliation_energy_meV_per_Å2": 20.3, "exfoliation_energy_meV_per_atom": 64, "exfoliation_energy_from_a_better_stacking_meV_per_Å2": 21.1, "layer_band_gap_eV": 0.0, "layer_states_at_fermi_level_per_eV_per_atom": 0.34, "layer_work_function_eV": 4.87, "layer_magnetic_order": "antiferromagnetic", "layer_thickness_between_outermost_nuclei_Å": 3.88, "layer_strain_when_freed_percent": {"least": -1.2, "greatest": 0.2}, "layer_spacing_in_the_crystal_Å": 6.78, "shortest_contact_between_layers_Å": 3.7}, "ground_state": {"method": "r²SCAN+rVV10", "program": "dft", "energy_above_hull_meV_per_atom": 66, "magnetic_order": "antiferromagnetic"}, "notes_on_the_results": {"notes": ["By an estimate from runs of rigid layers, the crystal would gain 0.7 meV/Å² by sliding its layers to another stacking.", "The cell given is the layer's magnetic one, with 2 times the area of its chemical cell."]}, "run_times": {"this_property": ["r²SCAN+rVV10 single point, 11 runs (24 atoms, spin-polarised): from 47 s (45 k-points, cell with vacuum) to 6.6 min (450 k-points) on 16 vCPUs (Intel Xeon), summing to 36 min.", "r²SCAN+rVV10 relaxation in a fixed cell, 4 runs (24 atoms, 45 k-points, spin-polarised, cell with vacuum): from 59 s to 88 s (both of those: 5 steps) on 16 vCPUs (Intel Xeon), summing to 4.9 min.", "r²SCAN+rVV10 single point with band energies (24 atoms, 45 k-points, bands at 69 k-points, spin-polarised, cell with vacuum): 3.6 min on 16 vCPUs (Intel Xeon).", "Together these used 12 vCPU-hours."]}}